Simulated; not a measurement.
{"formula": "VOBr", "space_group": "Pmmn", "property": "altermagnetism and spin splitting", "method": {"name": "r²SCAN+U+rVV10 (U = 1 eV on V)", "program": "dft", "known_error": "Its classing of a given order agreed with a second analysis for all 137 antiferromagnets in our tests, so it is as sure as the calculated order and structure."}, "notes": ["In the calculated order, spins are opposed in half of the V–V pairs at 3.11 Å and in all at 3.42 Å. The real crystal's pattern can be another.", "The remaining notes are on the crystal's structure and ground state.", "In our tests on oxides, the gap in r²SCAN with a U missed measured ones by 0.5 eV on average, and was about as often too wide as too narrow.", "r²SCAN+U+rVV10 can choose the wrong magnetic order, or give one to a crystal that really has none."], "caution": "The crystal's structure or ground state is in some doubt; see the notes after the results.", "structure": {"origin_choice": 2, "cell": {"a": 3.418, "b": 3.759, "c": 8.42}, "sites": [["V", "2a", 0.25, 0.25, 0.1069], ["O", "2b", 0.25, 0.75, 0.0401], ["Br", "2b", 0.25, 0.75, 0.6731]], "relaxed_in": "r²SCAN+U+rVV10 (U = 1 eV on V)", "starting_structure": "a measured one from the Crystallography Open Database"}, "values": {"is_altermagnet": false, "largest_spin_moment_within_a_sphere_μB": 1.52}, "ground_state": {"method": "r²SCAN+U+rVV10", "program": "dft", "energy_above_hull_meV_per_atom": 0, "magnetic_order": "antiferromagnetic"}, "notes_on_the_results": {"notes": ["It isn't an altermagnet, since a translation takes one spin's atoms to the other's, which makes the two spins' bands the same at every k-point. None of the orders that were searched is one.", "The remaining notes are on the crystal's structure and ground state.", "In its magnetic order, a distortion strains the crystal by up to 0.4%, which is averaged out in the structure that is given."]}}